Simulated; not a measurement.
{"formula": "Sc3Zn3C", "space_group": "Fd-3m", "property": "electric field gradients and quadrupole couplings", "method": {"name": "r²SCAN", "program": "dft", "known_error": "In our tests on 74 crystals, 83 quadrupole couplings of various elements lay typically 10% from the measured ones, and within 25% four times in five, though small ones can be far off."}, "notes": ["The gradients are for atoms at rest. Vzz is the tensor's principal value of largest size. A coupling is the size of eQVzz/h, for the isotope's tabulated quadrupole moment Q (Stone, IAEA, INDC(NDS)-0833, 2021). A site's number counts its element's sites in the structure's order."], "caution": "Some of these results are doubtful; see the notes after them.", "values": {"sites": {"Sc": {"Vzz_1e21_V_per_m2": -5.89, "asymmetry": 0.27, "Vzz_axis": "along ⟨110⟩", "isotope": "45Sc", "quadrupole_coupling_size_MHz": 31.3, "highest_NQR_line_MHz": 6.67}, "Zn1": {"Vzz_1e21_V_per_m2": 0.31, "asymmetry": 0.0, "isotope": "67Zn", "quadrupole_coupling_size_MHz": 0.905, "highest_NQR_line_MHz": 0.271}, "Zn2": {"Vzz_1e21_V_per_m2": -0.57, "asymmetry": 0.0, "isotope": "67Zn", "quadrupole_coupling_size_MHz": 1.67, "highest_NQR_line_MHz": 0.501}, "C": {"Vzz_1e21_V_per_m2": 0.83, "asymmetry": 0.0}}}, "structure": {"origin_choice": 2, "cell": {"a": 12.126}, "sites": [["Sc", "48f", 0.4302, 0.125, 0.125], ["Zn", "16c", 0, 0, 0], ["Zn", "32e", 0.2036, 0.2036, 0.2036], ["C", "16d", 0.5, 0.5, 0.5]], "relaxed_in": "r²SCAN", "starting_structure": "a calculated one from the Alexandria database"}, "ground_state": {"method": "r²SCAN", "program": "dft", "energy_above_hull_meV_per_atom": 0, "magnetic_order": "none"}, "notes_on_the_results": {"notes": ["At Zn1, Zn2 and C, a coarser mesh of k-points may change the gradient by up to a quarter, or by 0.04 × 10²¹ V/m² where it is small."]}, "run_times": {"this_property": ["r²SCAN single point with electric field gradients (28 atoms, 6×6×6 k-mesh): 9 s on 16 vCPUs (AMD EPYC).", "r²SCAN single point with electric field gradients (28 atoms, 5×5×5 k-mesh): 32 s on 4 vCPUs (Intel Xeon).", "Together these used 4.5 vCPU-minutes."]}}